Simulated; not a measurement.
{"formula": "ReO2Cl3", "space_group": "Pnnm", "property": "effective masses", "method": {"name": "r²SCAN+rVV10 without spin–orbit coupling or phonons, as the bare bands' conductivity masses, averaged over each edge's carriers at 300 K", "program": "The DFT code and BoltzTraP2 26.3.1"}, "notes": ["A carrier's mass is the harmonic mean over directions.", "The distance to the next band is the least at one k-point, among the states within 0.1 eV of the edge.", "Spin–orbit coupling on its heavy atoms can change the masses markedly.", "Values are capped at 50 mₑ. A heavier mass is only rough, and the interpolation's noise can make it far too light.", "Coordinates of k are in the reciprocal axes of the conventional cell.", "The remaining notes are on the crystal's structure and ground state.", "In a crystal of molecules, the gap in r²SCAN+rVV10 was typically 35 to 45% narrower than by G₀W₀ in our tests."], "caution": "Some of these results are doubtful; see the notes after them.", "structure": {"cell": {"a": 8.002, "b": 8.091, "c": 7.603}, "sites": [["Re", "4g", 0.0726, 0.2428, 0], ["O", "8h", 0.1071, 0.3645, 0.1756], ["Cl", "4e", 0, 0, 0.2131], ["Cl", "4g", 0.2094, 0.7234, 0], ["Cl", "4g", 0.3288, 0.1231, 0]], "relaxed_in": "r²SCAN+rVV10", "starting_structure": "a calculated one from the Materials Project"}, "values": {"electron_mass_mₑ": 17, "electron_masses_by_direction_mₑ": {"along b": 8.9, "along a": 19, "along c": "over 50"}, "electron_density_of_states_mass_mₑ": 20, "effective_density_of_conduction_states_at_300_K_per_cm3": 2.2e+21, "conduction_bottom_at": "zone-boundary point k = (0.5, 0.5, 0.5)", "distance_to_the_next_conduction_band_eV": 0.0, "hole_mass_mₑ": 13, "hole_masses_by_direction_mₑ": {"along b": 12, "along a": 12, "along c": 15}, "hole_density_of_states_mass_mₑ": 14, "effective_density_of_valence_states_at_300_K_per_cm3": 1.3e+21, "valence_top_at": "Γ", "distance_to_the_next_valence_band_eV": 0.0}, "ground_state": {"method": "r²SCAN+rVV10", "program": "dft", "energy_above_hull_meV_per_atom": 2, "magnetic_order": "none"}, "notes_on_the_results": {"notes": ["Electrons, whose edge lies at the zone-boundary point k = (0.5, 0.5, 0.5): 8.94 mₑ along b, 18.8 along a and 100 along c, with a harmonic mean of 17.1. Their density-of-states mass, with all bands and valleys, is 19.9 mₑ. Two bands meet at the edge, to within 5 meV.", "HSE06 puts the conduction bottom at Γ, so the electrons' masses may differ from these.", "With spin–orbit coupling the valence top is at a point near k = (0.17, 0, 0), so the holes' masses may differ from these."], "on_the_method": {"known_error": "We have no test on crystals of molecules or on bands as narrow as its electrons' and holes', whose masses depend strongly on the functional, and whose real carriers often hop as small polarons."}}, "run_times": {"this_property": ["r²SCAN+rVV10 single point with band energies, 5 runs (24 atoms, 3×3×3 k-mesh): from 10 s (bands at 30 k-points) to 49 s (bands at 320 k-points) on 16 vCPUs (AMD EPYC), summing to 2.2 min.", "BoltzTraP2, band interpolation and Boltzmann transport (24 atoms, 14 bands, 280 irreducible k-points): 5 s on 4 vCPUs (AMD EPYC).", "Together these used 36 vCPU-minutes."]}}